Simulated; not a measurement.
{"formula": "Ho2CuB4O10", "space_group": "P2_1/c", "property": "phonon spectrum", "method": {"name": "harmonic phonons by finite displacements in r²SCAN", "program": "Our DFT code for the forces and phonopy 4.13 for the interpolation, with our own scripts for the force constants and sums", "known_error": "In our tests of r²SCAN on magnetic insulators, mostly with a U, the highest optical frequency at Γ, without any longitudinal shift, was typically 1% from the measured one and at worst 35% (17 crystals), and the entropy, which lacks the spins' part, up to 22% too low (4)."}, "notes": ["The force constants are from frozen waves at 8 distinct wavevectors, on a superlattice that is at least 9 Å across.", "The LO–TO splitting is from Born charges and ε∞ found by perturbation theory in our DFT code with PBEsol+U, on the crystal as relaxed in PBEsol+U, with a U of 7 eV on Cu, so the longitudinal modes and the highest frequency are less sure than the rest.", "The optical frequencies at Γ are without the shift of the longitudinal modes.", "On a superlattice under 10 Å across the displacements may be off by 5% or more, since it has few of the long waves on which they rest.", "The sums over the modes are given whether or not the crystal survives to each temperature, and leave out anharmonicity, thermal expansion and the spins' part.", "The sums also lack the part of the 4f electrons that are held in the core.", "An instability between the calculated wavevectors could be missed, as could a weak one to a uniform strain.", "The Debye temperature is that of a Debye spectrum with the same mean frequency, and can lie far from the usual one, which rests on the sound waves.", "The dispersion's lines are in the reciprocal axes of the conventional cell, and run from Γ up to the wave that doubles the primitive cell. A point with * is interpolated, which is least sure for the lowest branches, and can make a real mode imaginary. At ζ = 0 the longitudinal modes have their shift for that direction. On a superlattice under 10 Å across, a low mode with * can be off by half or more, as one was in our test of HfVGe. Only the lowest and the highest modes are listed, and … stands for the rest.", "Wavevectors q are in the reciprocal axes of the conventional cell.", "Our tests of these vibrations against measurement had no crystal with a partly filled 4f shell in the core.", "The remaining notes are on the crystal's structure and ground state.", "Ho is calculated as trivalent, with its 4f electrons held in the core, so their moment and levels are left out. Its PAW file is pslibrary's, regenerated with an added f projector that was set by agreement with VASP.", "r²SCAN can choose the wrong magnetic order, or give one to a crystal that really has none."], "caution": "The crystal's structure or ground state is in some doubt; see the notes after the results.", "values": {"has_imaginary_modes": false, "highest_frequency_cm-1": 1287, "optical_frequencies_at_gamma_cm-1": [92, 99, 107, 111, 113, 118, 151, 155, 158, 158, 168, 179, 186, 200, 205, 206, 212, 222, 238, 239, 245, 263, 271, 283, 300, 314, 322, 323, 334, 354, 362, 370, 372, 395, 404, 408, 413, 422, 424, 425, 462, 464, 471, 475, 478, 490, 503, 505, 506, 534, 574, 578, 582, 590, 603, 610, 624, 629, 644, 648, 648, 669, 674, 679, 698, 715, 716, 721, 726, 738, 765, 774, 776, 784, 802, 807, 809, 815, 819, 867, 870, 900, 932, 945, 952, 954, 984, 986, 1004, 1008, 1022, 1026, 1039, 1047, 1064, 1083, 1100, 1110, 1121], "highest_longitudinal_frequency_at_gamma_cm-1": 1272, "frequencies_at_zone_boundary_cm-1": {"q = (0, 0, 1/2)": [69, 69, 73, 73, 105, 105, 114, 114, 134, 134, 140, 140, 163, 163, 175, 175, 206, 206, 209, 209, 229, 229, 261, 261, 271, 271, 283, 283, 322, 322, 351, 351, 355, 355, 376, 376, 392, 392, 414, 414, 417, 417, 434, 434, 450, 450, 488, 488, 501, 501, 515, 515, 546, 546, 593, 593, 601, 601, 614, 614, 620, 620, 651, 651, 676, 676, 696, 696, 715, 715, 724, 724, 752, 752, 775, 775, 778, 778, 822, 822, 878, 878, 885, 885, 904, 904, 942, 942, 992, 992, 1010, 1010, 1017, 1017, 1037, 1037, 1056, 1056, 1094, 1094, 1115, 1115], "q = (0, 1/2, 0)": [72, 72, 85, 85, 104, 104, 118, 118, 138, 138, 145, 145, 168, 168, 182, 182, 203, 203, 208, 208, 227, 227, 253, 253, 274, 274, 305, 305, 315, 315, 337, 337, 351, 351, 353, 353, 398, 398, 416, 416, 430, 430, 440, 440, 467, 467, 476, 476, 503, 503, 525, 525, 534, 534, 570, 570, 593, 593, 621, 621, 634, 634, 652, 652, 676, 676, 698, 698, 706, 706, 731, 731, 763, 763, 783, 783, 809, 809, 812, 812, 835, 835, 864, 864, 924, 924, 949, 949, 980, 980, 1000, 1000, 1027, 1027, 1035, 1035, 1060, 1060, 1108, 1108, 1115, 1115], "q = (0, 1/2, 1/2)": [83, 83, 90, 90, 108, 108, 110, 110, 139, 139, 152, 152, 165, 165, 169, 169, 194, 194, 212, 212, 245, 245, 251, 251, 276, 276, 308, 308, 316, 316, 323, 323, 345, 345, 376, 376, 394, 394, 415, 415, 416, 416, 443, 443, 476, 476, 484, 484, 484, 484, 508, 508, 549, 549, 588, 588, 591, 591, 627, 627, 631, 631, 636, 636, 658, 658, 716, 716, 723, 723, 729, 729, 740, 740, 776, 776, 786, 786, 833, 833, 862, 862, 895, 895, 900, 900, 932, 932, 973, 973, 1013, 1013, 1027, 1027, 1040, 1040, 1054, 1054, 1109, 1109, 1110, 1110], "q = (1/2, 1/2, 0)": [90, 90, 113, 113, 120, 120, 130, 130, 136, 136, 150, 150, 165, 165, 193, 193, 209, 209, 216, 216, 245, 245, 257, 257, 262, 262, 293, 293, 305, 305, 328, 328, 333, 333, 363, 363, 392, 392, 397, 397, 430, 430, 437, 437, 465, 465, 482, 482, 511, 511, 530, 530, 551, 551, 565, 565, 588, 588, 616, 616, 644, 644, 656, 656, 677, 677, 693, 693, 700, 700, 728, 728, 746, 746, 758, 758, 776, 776, 807, 807, 823, 823, 874, 874, 917, 917, 939, 939, 958, 958, 981, 981, 986, 986, 1040, 1040, 1100, 1100, 1117, 1117, 1215, 1215], "q = (1/2, 0, 0)": [91, 95, 105, 106, 120, 120, 123, 131, 140, 144, 153, 157, 160, 168, 189, 192, 199, 201, 209, 226, 229, 230, 249, 256, 267, 271, 277, 302, 313, 321, 322, 329, 355, 356, 357, 366, 380, 388, 390, 407, 414, 434, 436, 458, 459, 475, 485, 490, 492, 496, 525, 526, 533, 557, 569, 577, 588, 594, 626, 631, 635, 648, 653, 662, 664, 676, 681, 698, 709, 710, 717, 718, 728, 741, 750, 764, 782, 790, 806, 809, 812, 826, 872, 878, 915, 918, 945, 947, 947, 960, 977, 977, 986, 988, 1026, 1066, 1085, 1114, 1120, 1124, 1137, 1287], "q = (1/2, 0, 1/2)": [95, 95, 111, 111, 119, 119, 134, 134, 142, 142, 146, 146, 164, 164, 197, 197, 209, 209, 217, 217, 235, 235, 241, 241, 276, 276, 303, 303, 312, 312, 323, 323, 350, 350, 354, 354, 378, 378, 413, 413, 418, 418, 445, 445, 452, 452, 483, 483, 509, 509, 527, 527, 540, 540, 584, 584, 598, 598, 610, 610, 632, 632, 658, 658, 675, 675, 692, 692, 706, 706, 716, 716, 740, 740, 759, 759, 777, 777, 815, 815, 869, 869, 879, 879, 894, 894, 913, 913, 943, 943, 990, 990, 995, 995, 1050, 1050, 1079, 1079, 1122, 1122, 1227, 1227], "q = (1/2, 1/2, 1/2)": [100, 100, 112, 112, 117, 117, 129, 129, 139, 139, 147, 147, 161, 161, 206, 206, 208, 208, 210, 210, 243, 243, 263, 263, 270, 270, 297, 297, 312, 312, 320, 320, 339, 339, 354, 354, 381, 381, 405, 405, 411, 411, 453, 453, 460, 460, 489, 489, 492, 492, 533, 533, 548, 548, 587, 587, 595, 595, 618, 618, 630, 630, 642, 642, 659, 659, 705, 705, 721, 721, 729, 729, 733, 733, 758, 758, 763, 763, 827, 827, 855, 855, 883, 883, 890, 890, 932, 932, 937, 937, 986, 986, 995, 995, 1056, 1056, 1065, 1065, 1170, 1170, 1183, 1183]}, "dispersion_cm-1": {"(ζ, 0, 0)": {"ζ = 0": [0, 0, 0, 92, 99, 107, 112, 113, 118, 153, 155, 158, 158, 177, 179, 186, 200, 205, "…", 1064, 1083, 1100, 1110, 1272], "ζ = 1/4*": [69, 70, 91, 100, 110, 112, 115, 119, 126, 147, 149, 159, 165, 171, 180, "…", 1082, 1103, 1112, 1128, 1280], "ζ = 1/2": [91, 95, 105, 106, 120, 120, 123, 131, 140, 144, 153, 157, 160, 168, 189, 192, "…", 1114, 1120, 1124, 1137, 1287]}, "(0, ζ, 0)": {"ζ = 0": [0, 0, 0, 92, 99, 107, 111, 115, 118, 151, 158, 158, 158, 168, 179, 186, 200, 205, "…", 1064, 1100, 1108, 1110, 1121], "ζ = 1/4*": [44, 49, 78, 83, 103, 107, 108, 111, 125, 146, 151, 155, 167, 169, 178, "…", 1064, 1103, 1110, 1110, 1120], "ζ = 1/2": [72, 72, 85, 85, 104, 104, 118, 118, 138, 138, 145, 145, 168, 168, 182, 182, 203, 203, 208, 208, 227, 227, 253, 253, 274, 274, 305, 305, 315, 315, "…", 1027, 1027, 1035, 1035, 1060, 1060, 1108, 1108, 1115, 1115]}, "(0, 0, ζ)": {"ζ = 0": [0, 0, 0, 92, 99, 107, 112, 113, 118, 152, 155, 158, 158, 168, 179, 186, 200, 205, "…", 1064, 1083, 1100, 1110, 1121], "ζ = 1/4*": [38, 39, 68, 93, 96, 103, 106, 114, 126, 142, 144, 159, 160, 172, 174, "…", 1062, 1087, 1098, 1111, 1119], "ζ = 1/2": [69, 69, 73, 73, 105, 105, 114, 114, 134, 134, 140, 140, 163, 163, 175, 175, 206, 206, 209, 209, 229, 229, 261, 261, 271, 271, 283, 283, 322, 322, "…", 1017, 1017, 1037, 1037, 1056, 1056, 1094, 1094, 1115, 1115]}}, "density_of_states": {"bin_width_cm-1": 100, "percent_of_modes": [3, 13, 11, 10, 11, 8, 10, 10, 6, 8, 6, 3, 1]}, "mean_frequency_cm-1": 549, "mean_frequency_by_element_cm-1": {"Ho": 144, "Cu": 217, "B": 821, "O": 554}, "debye_temperature_of_the_mean_frequency_K": 1053, "widest_gap_cm-1": 0, "zero_point_energy_meV_per_atom": 102.0, "vibrational_free_energy_meV_per_atom": {"50 K": 102, "100 K": 101, "200 K": 96, "298 K": 85, "600 K": 24, "1000 K": -107}, "vibrational_entropy_J_per_K_mol_atoms": {"50 K": 0.6, "100 K": 2.7, "200 K": 7.8, "298 K": 12.8, "600 K": 25.5, "1000 K": 36.9}, "isochoric_heat_capacity_J_per_K_mol_atoms": {"50 K": 1.6, "100 K": 4.7, "200 K": 10.4, "298 K": 14.7, "600 K": 21.0, "1000 K": 23.4}, "isochoric_specific_heat_at_298_K_J_per_g_K": 0.419, "mean_on_site_force_constant_N_per_m": {"Ho": 260, "Cu": 226, "B": 472, "O": 345}, "rms_displacement_along_one_axis_at_298_K_Å": {"Ho": 0.058, "Cu": 0.067, "B": 0.06, "O": 0.065}, "rms_displacement_along_one_axis_at_0_K_Å": {"Ho": 0.029, "Cu": 0.039, "B": 0.049, "O": 0.049}, "rms_displacement_by_axis_at_298_K_Å": {"Ho": {"a": 0.062, "b": 0.056, "c": 0.054}, "Cu": {"a": 0.058, "b": 0.083, "c": 0.058}, "B": {"a": 0.059, "b": 0.062, "c": 0.058}, "O": {"a": 0.063, "b": 0.069, "c": 0.063}}}, "structure": {"cell": {"a": 4.548, "b": 7.222, "c": 9.293, "beta": 90.47}, "sites": [["Ho", "4e", 0.0029, 0.1042, 0.6658], ["Cu", "2a", 0, 0, 0], ["B", "4e", 0.4625, 0.7322, 0.0812], ["B", "4e", 0.4702, 0.0982, 0.1613], ["O", "4e", 0.2151, 0.5897, 0.3355], ["O", "4e", 0.2317, 0.6107, 0.0422], ["O", "4e", 0.3222, 0.5878, 0.6378], ["O", "4e", 0.3401, 0.166, 0.2994], ["O", "4e", 0.3549, 0.2209, 0.046]], "relaxed_in": "r²SCAN", "starting_structure": "a measured one from the Crystallography Open Database"}, "ground_state": {"method": "r²SCAN", "program": "our DFT code", "energy_above_hull_meV_per_atom": 1, "magnetic_order_without_4f_moments": "ferromagnetic", "kind_of_order_is_decided_in_this_method": false}, "notes_on_the_results": {"notes": ["The zone's boundary is listed only where a wave doubles the cell. The softest mode there has 73% of its kinetic energy on Ho and 15% on O. Ho moves furthest.", "The spectrum has no gap wider than 6 cm⁻¹.", "The forces are those of its calculated ferromagnetic order at 0 K.", "The remaining notes are on the crystal's structure and ground state.", "The magnetic order is undecided, since the lowest states are too close to rank with confidence.", "Without a U, the gap in r²SCAN of a compound with moments on an open d shell can be several times too narrow."]}, "run_times": {"this_property": ["Our DFT code, r²SCAN single point, 240 runs (spin-polarised): from 24 s (34 atoms, 96 k-points) to 2.2 min (68 atoms, 48 k-points) on 16 vCPUs, summing to 4.9 h.", "Our DFT code, PBEsol+U single point, 2 runs (34 atoms, 36 k-points, spin-polarised): 33 to 38 s each on 4 vCPUs (AMD EPYC).", "Our DFT code, PBEsol+U single point (34 atoms, 120 k-points, spin-polarised): 32 s on 16 vCPUs (AMD EPYC).", "Our DFT code, PBEsol+U search for the lowest filling of the orbitals (34 atoms, 8 k-points, spin-polarised, light settings): 19 s on 4 vCPUs (AMD EPYC).", "Our DFT code, PBEsol+U relaxation (34 atoms, 36 k-points, spin-polarised, 7 steps): 61 s on 16 vCPUs (AMD EPYC).", "Our DFT code, PBEsol+U single point with band energies, 2 runs (34 atoms, 120 k-points, spin-polarised): 34 s (bands at 89 k-points) and 37 s (bands at 40 k-points) on 16 vCPUs (AMD EPYC).", "Our DFT code, PBEsol+U DFPT permittivity and Born charges with their ground state (34 atoms, 48 k-points, 96-point k-mesh for the field's response in a reduced basis, spin-polarised): 5.2 min on 16 vCPUs (AMD EPYC).", "phonopy, phonon spectrum and thermal properties from given force constants (34 atoms): 30 s on 4 vCPUs (Intel Xeon).", "phonopy, phonon density of states from given force constants (34 atoms): 8 s on 4 vCPUs (Intel Xeon).", "phonopy, phonon dispersion from given force constants (34 atoms): 2 s on 4 vCPUs (Intel Xeon).", "Together these used 80 vCPU-hours."]}}